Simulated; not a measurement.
{"formula": "V2MnFe", "space_group": "P4/mmm", "property": "magnetic ordering temperature, exchange couplings and magnons", "method": {"name": "r²SCAN linear response, with a classical Monte Carlo", "program": "The DFT code and UppASD 6.0.2"}, "notes": ["The spins are turned slightly, with all the electrons free to relax, and the energy is mapped on E = −Σ J e·e over pairs of unit vectors, so a positive J favours parallel spins.", "The Curie–Weiss temperature is much rougher than an ordering temperature, and can have the wrong sign where couplings compete.", "A coupling's neighbours are the number of such pairs that an atom of its first site has, on average.", "The remaining notes are on the crystal's structure and ground state.", "r²SCAN puts the magnetic metals Cr, Fe and Co too low in energy beside many of their compounds, so one that has been made can seem unstable, most of all where that element is among its competing phases.", "r²SCAN can give a metal moments that are too large, or that the real one lacks, and can choose the wrong order.", "r²SCAN's large moments on V made several metals' volumes over 5% too large in our tests."], "caution": "Some of these results are doubtful; see the notes after them.", "structure": {"cell": {"a": 2.98, "c": 5.973}, "sites": [["V", "2g", 0, 0, 0.2538], ["Mn", "1c", 0.5, 0.5, 0], ["Fe", "1d", 0.5, 0.5, 0.5]], "relaxed_in": "r²SCAN", "starting_structure": "a calculated one from the Alexandria database"}, "values": {"curie_temperature_K": 2470, "mean_field_temperature_K": 3150, "curie_weiss_temperature_K": -5210, "model_keeps_the_order": true, "magnon_bandwidth_meV": 902, "spin_wave_stiffness_meV_Å2": 8720, "exchange_stiffness_pJ_per_m": 65, "mean_spins_with_what_they_induce_μB": {"V": 2.16, "Mn": 2.87, "Fe": 2.45}, "chief_couplings": [{"pair": "V–Fe", "distance_Å": 2.57, "neighbours": 4, "spins": "opposed", "J_meV": -78.8}, {"pair": "V–Fe", "distance_Å": 4.94, "neighbours": 8, "spins": "opposed", "J_meV": -11.9}, {"pair": "V–Mn", "distance_Å": 2.6, "neighbours": 4, "spins": "opposed", "J_meV": -129.3}, {"pair": "V–Mn", "distance_Å": 4.95, "neighbours": 8, "spins": "opposed", "J_meV": -10.8}, {"pair": "V–V", "distance_Å": 2.94, "neighbours": 1, "spins": "parallel", "J_meV": -15.6}, {"pair": "V–V", "distance_Å": 2.98, "neighbours": 4, "spins": "parallel", "J_meV": -26.9}, {"pair": "V–V", "distance_Å": 3.03, "neighbours": 1, "spins": "parallel", "J_meV": -31.0}, {"pair": "Mn–Mn", "distance_Å": 2.98, "neighbours": 4, "spins": "parallel", "J_meV": -29.0}, {"pair": "Fe–Fe", "distance_Å": 2.98, "neighbours": 4, "spins": "parallel", "J_meV": 1.7}, {"pair": "Mn–Fe", "distance_Å": 4.22, "neighbours": 8, "spins": "parallel", "J_meV": -17.5}]}, "ground_state": {"method": "r²SCAN", "program": "dft", "energy_above_hull_meV_per_atom": 15, "magnetic_order": "ferrimagnetic"}, "notes_on_the_results": {"notes": ["Its ordering temperature is far above any that has been measured, so it is probably much too high.", "In this calculation it is a metal.", "All of one atom's couplings add up to: V +842, Mn +886, Fe +632 meV. In such a sum each counts as positive where it favours this order. The model fades them out between 12 and 24 Å, and each sum is of the faded ones, though the chief couplings are given whole. In the model, parallel spins lie 1070 meV per spin above this order, with the structure held.", "In the model this order is stable against every small turn, so no spiral, canting or other order lies lower.", "Couplings that oppose this order cancel 36% of those that favour it. The Monte Carlo's figure is sensitive to errors in that share. In a ferrimagnet the Curie–Weiss temperature describes only the susceptibility far above the transition, and says little about the transition itself.", "The magnons are from linear spin-wave theory without anisotropy. The higher magnons would be broadened by the electrons' spin flips.", "The response is on a k-mesh of 1,728 points, with a smearing of 0.1 eV.", "A metal's distant couplings converge slowly. In our test on 142 metals of up to 16 atoms, by the force theorem, a k-mesh 1.5 times as fine, with the couplings faded out by 36 Å, changed the mean-field temperature by a median 1%. It changed those stiffnesses and magnon speeds that we would give as values by a median 3%, and one in ten by over 14%, and it reversed the order's stability against small turns in 9 of the metals."]}, "run_times": {"this_property": ["r²SCAN single point (4 atoms, 294 k-points, spin-polarised, light settings): 6 s on 4 vCPUs (AMD EPYC).", "r²SCAN single point with exchange couplings (4 atoms, 1,728 k-points, spin-polarised): 19 min on 4 vCPUs (Intel Xeon).", "UppASD, classical Heisenberg Monte Carlo temperature scan with the model's ground state and spin waves (4 spins and 8,696 couplings per cell, supercells of some thousands of spins): 19 min on 4 vCPUs (AMD EPYC).", "Together these used 2.5 vCPU-hours."]}}